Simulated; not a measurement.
{"formula": "Ba2CrTaO6", "space_group": "Fm-3m", "property": "infrared spectrum", "method": {"name": "r²SCAN+U (U = 1 eV on Cr), from the harmonic vibrations at Γ and the Born charges, with those charges from Berry phases, and with the electronic permittivity in HSE06", "program": "dft", "known_error": "In our tests of r²SCAN on 200 measured infrared and Raman lines of 41 crystals, half of the frequencies were within 1.6% and nine in ten within 7%, soft ones worst, but no intensity was compared with a measurement; none of those tests was on a magnet."}, "notes": ["In our tests HSE06's electronic permittivity was 5% below the measured one in MnO, and 7 to 25% below PBEsol+U's in four oxides.", "By symmetry, the optical modes are A1g + Eg + 2T2g, seen in Raman spectra alone; 4T1u, seen in infrared spectra alone; and T1g + T2u, seen in neither.", "Only a few kinds of bond are examined in naming a mode's motion, so it may also stretch others.", "The magnetic order has less symmetry than the atoms, and the modes are averaged over its domains, so any splitting that it causes is left out.", "The lines are at their harmonic, transverse frequencies. Stability away from Γ wasn't calculated. Intensities are areas, averaged over directions and for a mole of the formula as it's written. A relative one has the largest as 100, and is null where symmetry forbids the line. Only the main shares of the kinetic energy are given.", "The values leave out spin–orbit coupling.", "The remaining notes are on the crystal's structure and ground state.", "In our tests on oxides, the gap in r²SCAN with a U missed measured ones by 0.5 eV on average, and was about as often too wide as too narrow.", "r²SCAN+U can choose the wrong magnetic order, or give one to a crystal that really has none."], "caution": "The crystal's structure or ground state is in some doubt; see the notes after the results.", "structure": {"cell": {"a": 8.061}, "sites": [["Ba", "8c", 0.25, 0.25, 0.25], ["Cr", "4a", 0, 0, 0], ["Ta", "4b", 0.5, 0.5, 0.5], ["O", "24e", 0.2519, 0, 0]], "relaxed_in": "r²SCAN+U (U = 1 eV on Cr)", "starting_structure": "a calculated one from the Alexandria database"}, "values": {"infrared_active_lines": 4, "strongest_line_cm-1": 278, "its_intensity_km_per_mol": 5638, "total_intensity_km_per_mol": 12609, "highest_polar_longitudinal_frequency_cm-1": 701, "lines": [{"frequency_cm-1": 131, "symmetry": "T2g", "relative_intensity": null, "raman_active": true, "kinetic_energy": "Ba 100%"}, {"frequency_cm-1": 149, "symmetry": "T1u", "relative_intensity": 7, "raman_active": false, "kinetic_energy": "Ba 54%, Ta 30%"}, {"frequency_cm-1": 177, "symmetry": "T1g", "relative_intensity": null, "raman_active": false, "kinetic_energy": "O 100%"}, {"frequency_cm-1": 278, "symmetry": "T1u", "relative_intensity": 100, "raman_active": false, "kinetic_energy": "O 58%, Ta 37%"}, {"frequency_cm-1": 308, "symmetry": "T2u", "relative_intensity": null, "raman_active": false, "kinetic_energy": "O 100%"}, {"frequency_cm-1": 327, "symmetry": "T1u", "relative_intensity": 66, "raman_active": false, "kinetic_energy": "Cr 80%, O 17%", "motion": "stretches Cr–O"}, {"frequency_cm-1": 421, "symmetry": "T2g", "relative_intensity": null, "raman_active": true, "kinetic_energy": "O 100%"}, {"frequency_cm-1": 512, "symmetry": "T1u", "relative_intensity": 51, "raman_active": false, "kinetic_energy": "O 99%", "motion": "stretches Ta–O and Cr–O"}, {"frequency_cm-1": 563, "symmetry": "Eg", "relative_intensity": null, "raman_active": true, "kinetic_energy": "O 100%", "motion": "stretches Ta–O and Cr–O"}, {"frequency_cm-1": 793, "symmetry": "A1g", "relative_intensity": null, "raman_active": true, "kinetic_energy": "O 100%", "motion": "stretches Ta–O and Cr–O"}]}, "ground_state": {"method": "r²SCAN+U", "program": "dft", "energy_above_hull_meV_per_atom": 0, "magnetic_order": "antiferromagnetic"}, "notes_on_the_results": {"notes": ["The Born charges, as means over directions and each element's atoms, are 2.79 for Ba, 4.02 for Cr, 7.21 for Ta and −2.80 for O. A line's dipole needn't follow from the mean Born charges, since their principal values run from −4.67 to −1.86 for O. A flat surface's strongest phonon polariton, at which the permittivity is −1, lies at 660 cm⁻¹, and most of its motion is that of lines of higher frequency than the one at 278 cm⁻¹.", "The remaining notes are on the crystal's structure and ground state.", "In rougher runs, whose k-points may differ, another magnetic order lies only 1.8 meV per Cr above the one that is given, and has a gap in r²SCAN+U that is about 0.5 eV wider."]}, "run_times": {"this_property": ["r²SCAN+U finite-difference Γ-point phonons with their ground state (20 atoms, 64 k-points, spin-polarised): 1.7 min on 16 vCPUs (AMD EPYC).", "r²SCAN+U single point with Berry-phase polarisation, 5 runs (20 atoms, 100 k-points, spin-polarised): 18 to 35 s each on 4 vCPUs, summing to 2.6 min.", "r²SCAN+U single point with Berry-phase polarisation, 8 runs (20 atoms, 100 k-points, spin-polarised): 11 to 47 s each on 16 vCPUs, summing to 2.9 min.", "HSE06 single point (20 atoms, 3×3×3 k-mesh, spin-polarised): 17 s on 16 vCPUs (AMD EPYC).", "HSE06 DFPT permittivity and Born charges with their ground state (20 atoms, 3×3×3 k-mesh, further k-points of its own for the field's response, spin-polarised): 2.4 min on 32 vCPUs (AMD EPYC).", "Together these used 2.8 vCPU-hours."]}}